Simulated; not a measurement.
{"formula": "Ba4Pt3Ga", "space_group": "Pmm2", "property": "relaxed structure and formation energy", "method": {"name": "r²SCAN", "program": "our DFT code", "known_error": "On alloys and other crystals with few anions or none in our tests, it missed measured formation enthalpies by 0.05 eV per atom and volumes by 1.5% on average. Its competing phases and elements may have used any of our builds. Put on one zero, their energies agreed within 0.13 meV per atom in nine of ten, but about one magnetic run in fifty ended in another state."}, "notes": ["A learned potential took the relaxation's first steps, and DFT finished it. No distortion of lower symmetry was looked for, except any that an order of spins or orbitals brings, so the crystal may be unstable against one.", "The values with spin–orbit coupling rest on a further run, with no atom moved. All the others leave it out. In our tests on six compounds, our DFT code and VASP differed by 0.01 eV per atom on average in the coupling's effect on the formation energy.", "The hull is built from a list of measured and predicted phases of these elements, in the same method. Most of those were relaxed by a learned potential and then loosely by DFT, which in a few left the potential's cell as it was.", "In our tests the cohesive energies of 22 transition metals missed by 0.4 eV per atom on average, and a compound carries its elements' errors in proportion.", "The states at the Fermi level are averaged over about 0.1 eV.", "A label such as Ba1 counts that element's sites, in the structure's order.", "The formation energy is relative to bcc Ba, fcc Pt and α-Ga.", "Our list of phases has no other structure of this formula, so none was compared."], "structure": {"cell": {"a": 4.534, "b": 4.6, "c": 12.022}, "sites": [["Ba", "1a", 0, 0, 0], ["Ba", "1b", 0, 0.5, 0.3029], ["Ba", "1c", 0.5, 0, 0.5163], ["Ba", "1d", 0.5, 0.5, 0.7757], ["Pt", "1a", 0, 0, 0.7226], ["Pt", "1b", 0, 0.5, 0.5715], ["Pt", "1c", 0.5, 0, 0.1929], ["Ga", "1d", 0.5, 0.5, 0.1018]], "relaxed_in": "r²SCAN", "before_relaxation": {"source": "a calculated one from the Alexandria database", "space_group": "Pmm2", "cell": {"a": 4.577, "b": 4.652, "c": 12.09}, "sites": [["Ba", "1a", 0, 0, 0], ["Ba", "1b", 0, 0.5, 0.3017], ["Ba", "1c", 0.5, 0, 0.5148], ["Ba", "1d", 0.5, 0.5, 0.7769], ["Pt", "1a", 0, 0, 0.7201], ["Pt", "1b", 0, 0.5, 0.5735], ["Pt", "1c", 0.5, 0, 0.1927], ["Ga", "1d", 0.5, 0.5, 0.1011]]}}, "values": {"formation_energy_eV_per_atom": -0.762, "energy_above_hull_meV_per_atom": 78, "cohesive_energy_eV_per_atom": 4.27, "band_gap_eV": 0.0, "states_at_fermi_level_per_eV_per_atom": 0.49, "unenhanced_sommerfeld_coefficient_mJ_per_K2_per_mol_of_atoms": 1.16, "density_g_per_cm3": 7.98, "volume_Å3_per_atom": 31.34, "magnetic_order": "none", "formation_energy_with_spin_orbit_eV_per_atom": -0.719, "band_gap_with_spin_orbit_eV": 0.0, "states_at_fermi_level_with_spin_orbit_per_eV_per_atom": 0.54, "dimensions_of_bonding": 3, "is_polar": true, "nearest_neighbours_Å": {"Pt–Ga": 2.55, "Pt–Pt": 2.93, "Ba–Pt": 3.23}, "neighbours": {"Ba1": "3 Pt (2 at 3.24 and 1 at 3.34 Å), 4 Ga at 3.45 Å and 6 Ba (4 at 4.21 and 2 at 4.31 Å)", "Ba2": "5 Pt (1 at 3.23 and 4 at 3.49 Å), 2 Ga at 3.31 Å and 4 Ba at 4.12 Å", "Ba3": "7 Pt (4 at 3.30, 2 at 3.36 and 1 at 3.89 Å) and 6 Ba (2 at 3.87 and 4 at 4.12 Å)", "Ba4": "6 Pt (4 at 3.29 and 2 at 3.34 Å), 6 Ba (2 at 3.87 and 4 at 4.21 Å) and 1 Ga at 3.92 Å", "Pt1 and Pt2": "2 Pt at 2.93 Å (103° apart) and 7 Ba at 3.23 to 3.36 Å", "Pt3": "2 Ga at 2.55 Å (129° apart) and 7 Ba (2 at 3.24, 4 at 3.49 and 1 at 3.89 Å)", "Ga": "2 Pt at 2.55 Å (129° apart) and 7 Ba (2 at 3.31, 4 at 3.45 and 1 at 3.92 Å)"}, "lowest_mixture_of_other_formulas": [{"formula": "Ba2Pt", "space_group": "R-3m", "share_of_atoms": 0.375, "formation_energy_eV_per_atom": -0.723, "structure_is_from": "Alexandria"}, {"formula": "BaPtGa", "space_group": "P2_13", "share_of_atoms": 0.375, "formation_energy_eV_per_atom": -0.92, "structure_is_from": "OQMD"}, {"formula": "BaPt", "space_group": "P6_3/mmc", "share_of_atoms": 0.25, "formation_energy_eV_per_atom": -0.893, "structure_is_from": "the Materials Project"}], "energy_above_that_mixture_meV_per_atom": 78}, "notes_on_the_results": {"notes": ["No lower state came from starting with parallel spins."]}, "run_times": {"relaxation_and_ground_state": ["The learned potential PET-MAD, first guess at the structure, which DFT may not use (8 atoms): 14 s on 4 vCPUs (Intel Xeon).", "Our DFT code, r²SCAN single point, 5 runs (8 atoms): from 24 s (128 k-points, light settings) to 72 s (128 k-points, spin-polarised, light settings) on 4 vCPUs (Intel Xeon), summing to 3.9 min.", "Our DFT code, r²SCAN relaxation, 2 runs (8 atoms): 16 s (168 k-points, 7 steps) and 16 s (336 k-points, 6 steps) on 16 vCPUs (AMD EPYC).", "Our DFT code, r²SCAN single point with band energies (8 atoms, 196 k-points, bands at 158 k-points): 9 s on 16 vCPUs (AMD EPYC).", "Our DFT code, r²SCAN single point with density of states (8 atoms, 96 k-points, 768-point k-mesh for the density of states): 9 s on 16 vCPUs (AMD EPYC).", "Our DFT code, r²SCAN+SOC single point with density of states (8 atoms, 96 k-points, 768-point k-mesh for the density of states): 26 s on 16 vCPUs (AMD EPYC).", "Together these used 37 vCPU-minutes."]}}